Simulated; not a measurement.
{"case": "As in place of Si at the interface of Ti₃SiC₂(0001) on 4H-SiC(0001)", "method": "The results below are calculated by density functional theory, and not measured. Each follows the name of its functional. The learned potential PET-MAD relaxed 71 starting structures. From its lowest and displacements of the best, r²SCAN in our DFT code (PAW, 500 eV, Gaussian smearing of 0.1 eV) relaxed 14 to 0.02 eV/Å on a shifted 4×4 k-mesh, and gave the listed sites' values on 8×8. The slab has a dipole correction. Its two ends are held, at the distance that PET-MAD's relaxation or else the clean cell gave, unless r²SCAN's stress across it was over 0.3 GPa and so reset that. HSE06, also in our DFT code, ran on the whole cell at r²SCAN's structures. Its value is its difference from r²SCAN on 5×5, added to r²SCAN's. Taking that on 4×4 instead moves the energies and shifts that are given by up to 0.02 eV. For 4 of HSE06's sites our DFT code warned that a state with a gap or unpaired electrons might lie lower, which wasn't pursued. Band edges are the bulk crystal's in the same functional, placed in the cell by the potential at its atoms. For the lower density, only each region's lowest site, and any undistorted rival of a distorted one, were relaxed again by r²SCAN in a wider cell, with spin where they had it and values on 3×3. The meshes leave a change of under about 0.03 eV between the densities unresolved. A site has spin only where a moment is given. Nothing has spin–orbit coupling.", "check_against_measurements": "Too few measurements were found to check this method on compounds: r²SCAN missed 5 measured shifts of the barrier, all but one by hydrogen at an unknown density, by 0.06 eV (root mean square), against 0.14 eV for guessing no change. At contacts on Si and Ge the same method failed its checks of both segregation energies and shifts. No measurement tested a segregation or partition energy at a contact on a compound, which site is lowest, the barriers themselves, or any value in HSE06 or at the lower density.", "numerical_checks": "In 24 cases at contacts, r²SCAN single points in VASP came within 0.08 eV of our DFT code's for one segregation energy each and any shift, and a finer k-mesh moved those by up to 0.04 eV. A longer search found no lower site for that energy but for a form of Se in Si that only a dense sheet can take. A slab thinner by a fifth moved four dopants' energies at one contact by up to 0.07 eV from the semiconductor's interior and 0.13 eV from the metal's.", "limits": "This is one ordered interface at 0 K, with one dopant atom in each cell. It has no steps, dislocations, vacancies, clusters or second phases, which can dominate a real sample, and nothing tests whether so much of the dopant would dissolve.", "interface": "Calculated figures here are r²SCAN's, unless another method is named. Ti₃SiC₂ (MAX phase, space group P6_3/mmc, with a = 3.07 and c = 17.68 Å before straining) is laid with its (0001) face on 4H-SiC(0001), and its [1 0 −1 0] direction along the semiconductor's [1 0 −1 0]. The semiconductor has r²SCAN's own lattice, and the contact is strained to fit it, by +0.3% both along that direction and across it. This orientation was picked because it fits a small cell, and needn't be the one in which a real film grows. The 4H-SiC ends in a plane of 4 Si. The next plane has 4 Ti, and the one over it 4 C. The bonds from the semiconductor to the contact, up to 1.2 times the sum of the covalent radii, are 12 Si–Ti of 2.72 Å and 4 C–Ti of 2.70 Å. The contact's interior is taken around its first Si plane, and so has only the Ti sites next to Si. The slab has 23 Å of the semiconductor under 16 Å of the contact. The contact's far face is held on the strained crystal's sites, and is covered by 4 hydrogen atoms, since it turned magnetic when bare. Hydrogen closes every bond of the semiconductor's far face. A thick or doped crystal would screen the semiconductor's polarisation, but this slab doesn't, so an electron's energy falls by 0.024 eV for each Å of depth. The learned potential PET-MAD searched over where the contact begins and how the two lie, and r²SCAN relaxed 3 of its lowest structures. The lowest of those was taken, with chemical potentials in the middle of their range. Short anneals with that potential then found no lower arrangement of the same atoms. The search may have missed a lower structure, and kept only abrupt ones, so any mixing or further reaction of the two crystals is left out. The structure wasn't compared with a measured one.", "definitions": "The segregation energy is that of the cell with As on the lowest site found at the interface, less that with it on the lowest found in one side's interior, both in place of Si. It is negative where the dopant prefers the interface, which reaches from about 3.8 Å under the boundary to 4.1 Å over it. The boundary is the height at which 4H-SiC, below, meets Ti₃SiC₂. The energies in sites count from that lowest site at the interface. Every cell is neutral and has one dopant, so in an interior too the dopants form a sheet. Its carriers can pass to the other side, 1 to 2 nm away, so that reference isn't a bulk crystal's at a set Fermi level. The shift is the doped cell's barrier for electrons less the clean cell's, from the electrostatic potential at the deep atoms of each side, so that it includes any band bending in the first 1 to 2 nm. The barrier for holes changes by as much the other way. A barrier lies between the Fermi level and a band edge of bulk 4H-SiC, and is negative where the Fermi level is in that band. It wasn't tried in place of C or Ti or as an interstitial, where it may lie lower.", "warnings": ["Some of these results are doubtful; see the notes after them."], "dopant_density_in_1e14_per_cm2": 3.05, "segregation_energy_eV": {"from the interior of 4H-SiC": {"r2SCAN": -1.93, "HSE06": -1.9}, "from the interior of Ti₃SiC₂": {"r2SCAN": 2.1, "HSE06": 2.05}}, "electron_barrier_shift_eV": {"r2SCAN": -0.49, "HSE06": -0.55}, "lowest_site_at_the_interface": {"relaxed_in": "r2SCAN", "place": "the first atomic layer of 4H-SiC", "sort": "in place of Si", "height_over_the_boundary_A": -1.0, "neighbours": "3 C at 1.97 Å and 3 Ti at 2.73 Å", "replaces_atom": 48}, "partition_energy_eV": {"inside Ti₃SiC₂ less inside 4H-SiC": {"r2SCAN": -4.03, "HSE06": -3.95}}, "barriers_eV": {"r2SCAN": {"clean": {"for electrons": 1.03, "for holes": 1.57}, "doped": {"for electrons": 0.54, "for holes": 2.06}}, "HSE06": {"clean": {"for electrons": 1.17, "for holes": 1.96}, "doped": {"for electrons": 0.62, "for holes": 2.51}}}, "at_a_lower_density_in_r2SCAN": {"dopant_density_in_1e14_per_cm2": 0.76, "segregation_energy_eV": {"from the interior of 4H-SiC": -1.85, "from the interior of Ti₃SiC₂": 2.27}, "electron_barrier_shift_eV": -0.11, "neighbours_at_the_interface": "3 C at 1.96 Å and 3 Ti at 2.72 Å"}, "sites": [{"relaxed_in": "r2SCAN", "place": "the interior of 4H-SiC", "sort": "in place of Si", "height_over_the_boundary_A": -13.6, "neighbours": "4 C at 1.93 to 1.94 Å", "replaces_atom": 38, "counts_as_the_interface": false, "energy_eV": {"r2SCAN": 1.93, "HSE06": 1.9}, "raises_the_upper_ends_levels_against_the_lowers_by_eV": {"r2SCAN": 0.71}}, {"relaxed_in": "r2SCAN", "place": "the interior of 4H-SiC", "sort": "in place of Si", "height_over_the_boundary_A": -11.1, "neighbours": "4 C at 1.93 to 1.94 Å", "replaces_atom": 40, "counts_as_the_interface": false, "energy_eV": {"r2SCAN": 1.94}, "raises_the_upper_ends_levels_against_the_lowers_by_eV": {"r2SCAN": 0.73}}, {"relaxed_in": "r2SCAN", "place": "the fifth atomic layer of 4H-SiC", "sort": "in place of Si", "height_over_the_boundary_A": -6.1, "neighbours": "4 C at 1.93 to 1.94 Å", "replaces_atom": 44, "counts_as_the_interface": false, "energy_eV": {"r2SCAN": 1.68}, "raises_the_upper_ends_levels_against_the_lowers_by_eV": {"r2SCAN": 0.69}}, {"relaxed_in": "r2SCAN", "place": "the third atomic layer of 4H-SiC", "sort": "in place of Si", "height_over_the_boundary_A": -3.5, "neighbours": "4 C at 1.89 to 1.94 Å", "replaces_atom": 46, "counts_as_the_interface": true, "energy_eV": {"r2SCAN": 1.34, "HSE06": 1.26}, "electron_barrier_shift_eV": {"r2SCAN": -0.73, "HSE06": -0.87}}, {"relaxed_in": "r2SCAN", "place": "the first atomic layer of 4H-SiC", "sort": "in place of Si", "height_over_the_boundary_A": -1.0, "neighbours": "3 C at 1.97 Å and 3 Ti at 2.73 Å", "replaces_atom": 48, "counts_as_the_interface": true, "energy_eV": {"r2SCAN": 0.0, "HSE06": 0.0}, "electron_barrier_shift_eV": {"r2SCAN": -0.49, "HSE06": -0.55}}, {"relaxed_in": "r2SCAN", "place": "the interior of Ti₃SiC₂", "sort": "in place of Si", "height_over_the_boundary_A": 7.8, "neighbours": "6 Ti at 2.69 to 2.70 Å", "replaces_atom": 106, "counts_as_the_interface": false, "energy_eV": {"r2SCAN": -2.1, "HSE06": -2.05}}], "change_in_an_electrons_potential_energy": {"about": "In r²SCAN, with the dopant on that lowest site: the median over the other atoms in slices of 4 Å, against the deep atoms of 4H-SiC.", "height_over_the_boundary_A": [-24, -22, -18, -14, -10, -6, -2, 2, 6, 10, 13, 17], "eV": [0.0, 0.0, 0.0, 0.0, 0.0, 0.01, 0.05, 0.33, 0.45, 0.5, 0.49, 0.48]}, "structures": {"about": "Cartesian positions in Å, both relaxed in r²SCAN. The doped one has the lowest site at the interface, and began from PET-MAD's relaxed structure. Atoms count from 1.", "cell": [[6.1552, 0.0, 0.0], [-3.0776, 5.3306, 0.0], [0.0, 0.0, 56.535]], "boundary_z": 31.9, "held_atoms": [1, 2, 9, 10, 17, 18, 25, 26, 33, 34, 35, 36, 109, 110, 116, 117, 123, 124, 130, 131, 133, 134, 135, 136], "clean": ["C -0.002 3.566 7.616", "Si 1.537 4.454 8.207", "C 1.536 4.454 10.091", "Si -0.002 0.012 10.726", "C -0.003 0.012 12.617", "Si 1.536 4.454 13.245", "C 1.536 4.454 15.129", "Si -0.003 3.566 15.763", "C 1.537 0.900 7.616", "Si 3.075 1.789 8.207", "C 3.075 1.789 10.091", "Si -1.541 2.677 10.726", "C -1.541 2.677 12.617", "Si 3.075 1.789 13.245", "C 3.075 1.789 15.129", "Si 1.536 0.900 15.763", "C 3.075 3.566 7.616", "Si -1.541 4.454 8.207", "C -1.541 4.454 10.091", "Si 3.075 0.012 10.726", "C 3.075 0.012 12.617", "Si -1.541 4.454 13.245", "C -1.541 4.454 15.129", "Si 3.075 3.565 15.763", "C 4.614 0.900 7.616", "Si -0.002 1.789 8.207", "C -0.002 1.789 10.091", "Si 1.536 2.677 10.726", "C 1.536 2.677 12.617", "Si -0.003 1.789 13.245", "C -0.003 1.789 15.129", "Si 4.614 0.900 15.763", "H -0.002 3.566 6.517", "H 1.537 0.900 6.517", "H 3.075 3.566 6.517", "H 4.614 0.900 6.517", "C -0.003 3.565 17.654", "Si 1.536 4.454 18.282", "C 1.536 4.454 20.166", "Si -0.003 0.011 20.800", "C -0.002 0.011 22.691", "Si 1.537 4.453 23.319", "C 1.537 4.453 25.203", "Si -0.002 3.565 25.838", "C -0.001 3.564 27.730", "Si 1.538 4.453 28.356", "C 1.538 4.452 30.233", "Si 0.000 0.010 30.877", "C 1.536 0.900 17.654", "Si 3.075 1.788 18.282", "C 3.075 1.788 20.166", "Si -1.541 2.677 20.800", "C -1.541 2.676 22.691", "Si 3.075 1.788 23.319", "C 3.076 1.788 25.203", "Si 1.537 0.899 25.838", "C 1.538 0.899 27.730", "Si 3.077 1.787 28.355", "C 3.077 1.787 30.232", "Si -1.539 2.675 30.877", "C 3.075 3.565 17.654", "Si -1.542 4.454 18.281", "C -1.541 4.454 20.166", "Si 3.075 0.011 20.800", "C 3.075 0.011 22.691", "Si -1.541 4.453 23.319", "C -1.541 4.453 25.203", "Si 3.076 3.565 25.838", "C 3.076 3.564 27.730", "Si -1.540 4.453 28.356", "C -1.539 4.452 30.233", "Si 3.077 0.010 30.877", "C 4.614 0.900 17.654", "Si -0.003 1.788 18.282", "C -0.003 1.788 20.166", "Si 1.536 2.677 20.801", "C 1.536 2.676 22.691", "Si -0.002 1.788 23.319", "C -0.002 1.788 25.203", "Si 4.615 0.899 25.838", "C 4.615 0.899 27.730", "Si -0.001 1.787 28.355", "C 0.000 1.787 30.232", "Si 1.538 2.675 30.877", "Ti 0.002 0.009 35.308", "Ti 3.081 3.563 37.697", "Ti -1.539 4.452 32.931", "C -1.536 4.451 36.610", "C 3.080 3.563 34.055", "Ti -1.537 2.675 35.308", "Ti 4.619 0.898 37.697", "Ti 0.000 1.787 32.931", "C 0.003 1.786 36.610", "C 4.619 0.898 34.055", "Ti 3.080 0.009 35.308", "Ti 0.003 3.563 37.697", "Ti 1.539 4.452 32.931", "C 1.542 4.451 36.610", "C 0.002 3.563 34.055", "Ti 1.541 2.675 35.308", "Ti 1.542 0.898 37.697", "Ti 3.078 1.787 32.931", "C 3.080 1.786 36.610", "C 1.541 0.898 34.055", "Ti 3.086 3.561 41.746", "Si 0.005 0.009 39.733", "C -1.529 4.449 42.856", "Ti 0.011 0.006 44.130", "Ti -1.525 4.447 46.520", "Si 0.014 0.005 48.549", "C 3.089 3.560 45.419", "Ti 4.625 0.896 41.746", "Si -1.534 2.674 39.733", "C 0.010 1.784 42.856", "Ti -1.528 2.672 44.130", "Ti 0.014 1.782 46.520", "Si -1.525 2.670 48.549", "C 4.628 0.894 45.419", "Ti 0.008 3.561 41.746", "Si 3.082 0.009 39.733", "C 1.548 4.449 42.856", "Ti 3.088 0.006 44.130", "Ti 1.553 4.447 46.520", "Si 3.092 0.005 48.549", "C 0.011 3.560 45.419", "Ti 1.547 0.896 41.746", "Si 1.544 2.674 39.733", "C 3.087 1.784 42.856", "Ti 1.550 2.672 44.130", "Ti 3.092 1.782 46.520", "Si 1.553 2.670 48.549", "C 1.550 0.894 45.419", "H 0.014 0.005 50.035", "H -1.525 2.670 50.035", "H 3.092 0.005 50.035", "H 1.552 2.670 50.035"], "doped": ["C -0.002 3.566 7.505", "Si 1.537 4.454 8.096", "C 1.538 4.454 9.980", "Si -0.001 0.012 10.615", "C 0.001 0.012 12.506", "Si 1.540 4.454 13.134", "C 1.541 4.454 15.019", "Si 0.002 3.565 15.653", "C 1.537 0.900 7.505", "Si 3.075 1.789 8.095", "C 3.077 1.789 9.980", "Si -1.539 2.677 10.615", "C -1.538 2.677 12.506", "Si 3.078 1.788 13.134", "C 3.080 1.788 15.019", "Si 1.541 0.900 15.653", "C 3.075 3.566 7.505", "Si -1.541 4.454 8.095", "C -1.540 4.454 9.980", "Si 3.077 0.012 10.615", "C 3.078 0.012 12.506", "Si -1.538 4.454 13.134", "C -1.537 4.454 15.019", "Si 3.080 3.565 15.653", "C 4.614 0.900 7.505", "Si -0.002 1.789 8.095", "C -0.001 1.789 9.980", "Si 1.538 2.677 10.615", "C 1.539 2.677 12.506", "Si 0.001 1.788 13.134", "C 0.002 1.788 15.019", "Si 4.619 0.900 15.653", "H -0.002 3.566 6.405", "H 1.537 0.900 6.405", "H 3.075 3.566 6.405", "H 4.614 0.900 6.405", "C 0.003 3.565 17.545", "Si 1.542 4.453 18.172", "C 1.543 4.453 20.057", "Si 0.005 0.011 20.692", "C 0.005 0.011 22.583", "Si 1.544 4.453 23.211", "C 1.545 4.453 25.096", "Si 0.006 3.565 25.728", "C 0.007 3.565 27.622", "Si 1.546 4.453 28.240", "C 1.517 4.437 30.111", "As 0.007 0.011 30.889", "C 1.542 0.900 17.545", "Si 3.081 1.788 18.172", "C 3.082 1.788 20.057", "Si -1.534 2.676 20.692", "C -1.533 2.676 22.583", "Si 3.083 1.788 23.210", "C 3.084 1.788 25.094", "Si 1.547 0.900 25.731", "C 1.548 0.900 27.623", "Si 3.084 1.788 28.270", "C 3.084 1.788 30.145", "Si -1.538 2.673 30.833", "C 3.081 3.565 17.545", "Si -1.535 4.453 18.172", "C -1.534 4.453 20.057", "Si 3.082 0.011 20.692", "C 3.083 0.011 22.583", "Si -1.533 4.453 23.210", "C -1.533 4.453 25.096", "Si 3.084 3.563 25.731", "C 3.084 3.562 27.623", "Si -1.533 4.453 28.240", "C -1.504 4.437 30.112", "Si 3.084 0.018 30.833", "C 4.620 0.900 17.545", "Si 0.004 1.788 18.172", "C 0.004 1.788 20.057", "Si 1.543 2.676 20.692", "C 1.544 2.676 22.583", "Si 0.006 1.788 23.211", "C 0.006 1.787 25.096", "Si 4.621 0.900 25.731", "C 4.621 0.901 27.623", "Si 0.007 1.786 28.239", "C 0.007 1.820 30.111", "Si 1.550 2.673 30.833", "Ti 0.007 0.011 35.308", "Ti 3.083 3.565 37.705", "Ti -1.517 4.444 32.949", "C -1.532 4.453 36.608", "C 3.084 3.564 34.053", "Ti -1.535 2.674 35.310", "Ti 4.622 0.899 37.704", "Ti 0.007 1.803 32.949", "C 0.007 1.787 36.608", "C 4.623 0.899 34.054", "Ti 3.085 0.014 35.310", "Ti 0.006 3.565 37.702", "Ti 1.533 4.445 32.949", "C 1.546 4.453 36.608", "C 0.007 3.564 34.065", "Ti 1.548 2.674 35.310", "Ti 1.544 0.899 37.705", "Ti 3.085 1.787 32.920", "C 3.085 1.787 36.607", "C 1.546 0.899 34.053", "Ti 3.087 3.562 41.748", "Si 0.006 0.010 39.732", "C -1.528 4.449 42.858", "Ti 0.012 0.007 44.131", "Ti -1.525 4.447 46.520", "Si 0.014 0.005 48.549", "C 3.090 3.560 45.420", "Ti 4.626 0.896 41.749", "Si -1.528 2.675 39.732", "C 0.011 1.784 42.858", "Ti -1.527 2.672 44.131", "Ti 0.014 1.782 46.520", "Si -1.525 2.670 48.549", "C 4.629 0.895 45.420", "Ti 0.010 3.562 41.750", "Si 3.087 0.006 39.732", "C 1.550 4.449 42.858", "Ti 3.089 0.007 44.131", "Ti 1.553 4.447 46.520", "Si 3.092 0.005 48.549", "C 0.012 3.560 45.420", "Ti 1.548 0.896 41.748", "Si 1.543 2.677 39.731", "C 3.088 1.784 42.858", "Ti 1.550 2.672 44.131", "Ti 3.092 1.782 46.520", "Si 1.553 2.670 48.549", "C 1.551 0.895 45.420", "H 0.014 0.005 50.035", "H -1.525 2.670 50.035", "H 3.092 0.005 50.035", "H 1.552 2.670 50.035"]}, "notes_on_the_results": {"warnings": ["The built-in field brings a band edge of 4H-SiC to r²SCAN's Fermi level deep in the doped slab, where carriers limit the shift.", "The clean cell has a built-in field, so its band edges are followed to the boundary, and in r²SCAN its barriers change by 0.02 eV for each Å by which that is placed differently.", "In r²SCAN a site about halfway to the interior of 4H-SiC differs from the like site there by −0.25 eV, so that reference depends on its depth or its neighbours.", "In r²SCAN As lies lower inside Ti₃SiC₂ than on any site that was found at the interface.", "In r²SCAN the segregation energy from Ti₃SiC₂ changes by +0.17 eV at the lower density, so the main value isn't a lone dopant's."]}, "run_times": ["r²SCAN relaxation in our DFT code, 17 runs (136 atoms): 79 to 452 s each on 16 vCPUs (AMD EPYC, Intel Xeon).", "search of the dopant's sites with the learned potential PET-MAD (136 atoms): 143 s on 16 vCPUs (Intel Xeon).", "r²SCAN single point in our DFT code, 21 runs (136 atoms): 85 to 538 s each on 16 vCPUs (AMD EPYC).", "HSE06 single point in our DFT code, 10 runs (136 atoms): 211 to 398 s each on 32 vCPUs (AMD EPYC).", "r²SCAN relaxation in our DFT code, 4 runs (544 atoms): 137 to 712 s each on 32 vCPUs (AMD EPYC).", "r²SCAN single point in our DFT code, 4 runs (544 atoms): 354 to 951 s each on 32 vCPUs (AMD EPYC).", "r²SCAN band edges of a bulk crystal in our DFT code, 2 runs (8 atoms): 7 s each on 16 vCPUs (AMD EPYC).", "HSE06 band edges of a bulk crystal in our DFT code (8 atoms): 13 s on 16 vCPUs (AMD EPYC)."]}